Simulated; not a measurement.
{"formula": "KTl2OsBr8", "space_group": "P2/m", "property": "Bader charges", "method": {"name": "r²SCAN+rVV10, with Bader's analysis of the density", "program": "our DFT code", "known_error": "In our tests on over 100 crystals, our DFT code's and VASP's mean charges of an element differed by 0.01 e in the median, and by about 0.3 e at most, in perchlorates, where our DFT code's match a calculation with all the electrons."}, "notes": ["Sites are numbered by element in the order of the structure's list, and are given only where an element's atoms differ by 0.05 e or more.", "A Bader charge is not an oxidation state: in a salt it's usually smaller, and in an alloy it also counts how the atoms share the space.", "Our own script averages the atoms' charges, and gives any maximum of the density on a bond between two like atoms of a non-metal or metalloid to those atoms.", "The values leave out spin–orbit coupling.", "The remaining notes are on the crystal's structure and ground state.", "Without a U, the gap in r²SCAN+rVV10 of a compound with moments on an open d shell can be several times too narrow.", "The magnetic orders were compared without spin–orbit coupling, which is strong on Os, and can change which is lowest.", "r²SCAN+rVV10 can choose the wrong magnetic order, or give one to a crystal that really has none."], "caution": "The crystal's structure or ground state is in some doubt; see the notes after the results.", "structure": {"cell": {"a": 6.122, "b": 9.259, "c": 7.519, "beta": 112.85}, "sites": [["K", "1a", 0, 0, 0], ["Tl", "2k", 0, 0.2408, 0.5], ["Os", "1b", 0, 0.5, 0], ["Br", "2m", 0.3213, 0, 0.7258], ["Br", "2n", 0.2356, 0.5, 0.7998], ["Br", "4o", 0.2608, 0.3105, 0.2109]], "relaxed_in": "r²SCAN+rVV10", "starting_structure": "a calculated one from the Alexandria database"}, "values": {"mean_charges_e": {"K": 0.86, "Tl": 0.72, "Os": 1.17, "Br": -0.43}, "charges_of_unlike_sites_e": {"Br1": -0.62, "Br2": -0.34, "Br3": -0.39}, "mean_basin_volumes_Å3": {"K": 22.8, "Tl": 30.0, "Os": 15.2, "Br": 36.4}}, "ground_state": {"method": "r²SCAN+rVV10", "program": "our DFT code", "energy_above_hull_meV_per_atom": 76, "magnetic_order": "antiferromagnetic"}, "notes_on_the_results": {"notes": ["The remaining notes are on the crystal's structure and ground state.", "The crystal's strongest bonds, judged by their lengths, formed layers before its relaxation, and now form a three-dimensional network."]}, "run_times": {"this_property": ["Our DFT code, r²SCAN+rVV10 single point with Bader charges (24 atoms, 144 k-points, spin-polarised): 2.9 min on 16 vCPUs (Intel Xeon)."]}}